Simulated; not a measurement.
{"formula": "Ca2TiO(PO4)2", "space_group": "Cc", "property": "large polarons", "method": {"name": "r²SCAN, by Fröhlich's model and Feynman's solution of it, from the band masses, the Born charges and the vibrations at Γ", "program": "dft", "known_error": "In our tests on six simple semiconductors and halides, the electrons' coupling lay within 20% of the value that follows from measurements in five (listed by Devreese, arXiv:cond-mat/0004497) and was half of it in CuCl (whose measured phonon we took from memory), and holes, edges of d or f bands and compounds of Pb, Bi or Po weren't tested."}, "notes": ["Masses are in electron masses, at the polar phonons' energy from each band edge, and α is the Fröhlich coupling. The model leaves out short-range forces, which can trap a carrier whatever its α.", "Here k is in the reciprocal vectors of the cell that is given.", "The remaining notes are on the crystal's structure and ground state.", "In a wide-gap oxide of Ti, V, Nb, Ta, Mo or W, the gap in r²SCAN is typically 0 to 15% below the measured edge of absorption, by our tests."], "structure": {"cell": {"a": 7.155, "b": 15.482, "c": 6.659, "beta": 120.02}, "sites": [["Ca", "4a", 0, 0.0428, 0], ["Ca", "4a", 0.0045, 0.3781, 0.5068], ["Ti", "4a", 0.2376, 0.2467, 0.2414], ["P", "4a", 0.004, 0.1608, 0.5078], ["P", "4a", 0.0038, 0.4265, 0.0073], ["O", "4a", 0.005, 0.2013, 0.0105], ["O", "4a", 0.1168, 0.1038, 0.7236], ["O", "4a", 0.1174, 0.3658, 0.2241], ["O", "4a", 0.1664, 0.2223, 0.4882], ["O", "4a", 0.1753, 0.482, 0.0012], ["O", "4a", 0.3336, 0.0185, 0.5166], ["O", "4a", 0.3441, 0.2762, 0.0259], ["O", "4a", 0.3896, 0.3963, 0.7925], ["O", "4a", 0.3923, 0.1333, 0.2895]], "relaxed_in": "r²SCAN", "starting_structure": "a guess, made by putting other elements into another crystal's structure, and relaxing or resizing it with learned potentials"}, "values": {"electron_frohlich_coupling": 8.22, "electron_polaron_binding_meV": null, "electron_polaron_mass_m_e": null, "hole_frohlich_coupling": null, "hole_polaron_binding_meV": null, "hole_polaron_mass_m_e": null, "mean_longitudinal_polar_phonon_meV": 62}, "ground_state": {"method": "r²SCAN", "program": "dft", "energy_above_hull_meV_per_atom": 10, "magnetic_order": "none"}, "notes_on_the_results": {"notes": ["ε∞ is 3.50 and ε₀ is 23.6, and 1/ε∞ − 1/ε₀, as a mean over directions, is 0.240. The longitudinal polar modes that screen most lie between 27 and 143 meV. One mean stands for them only roughly.", "Electrons, at the zone-boundary point k = (0, 1, 0): the conductivity mass is 4.5, and α uses ⟨√m⟩² = 4.8. Summed over the polar modes, α is 8.22, and with a mean phonon of 63 meV the length √(ħ/2mω) is 3.6 Å. The polaron is bound by 629 meV, and its mass is 310. With the band's anisotropy, the coupling adds to the polaron's mass, to first order, as α = 10.96 would in a round band. By direction and band, the masses run from about 2.0 to 29 or more, so one mass stands for them only roughly. The polaron's binding and mass count as no value, since so strongly coupled a carrier may well trap itself and hop, which a large polaron's model doesn't describe. Many carriers would lie further from the edge than the band was followed, so the conductivity mass and the polaron's mass are rough.", "Holes, at the zone-boundary point k = (0, 1, 0): the conductivity mass is 4.9, and α uses ⟨√m⟩² = 4.7. Summed over the polar modes, α is 8.31, and with a mean phonon of 62 meV the length √(ħ/2mω) is 3.6 Å. The polaron is bound by 632 meV, and its mass is 260. With the band's anisotropy, the coupling adds to the polaron's mass, to first order, as α = 10.14 would in a round band. By direction and band, the masses run from about 1.5 to 14 or more, so one mass stands for them only roughly. The polaron's binding and mass are unsure, since so strongly coupled a carrier may well trap itself and hop, which a large polaron's model doesn't describe. Many carriers would lie further from the edge than the band was followed, so the conductivity mass and the polaron's mass are rough. None of these numbers for the holes counts as a value, since in some directions their band turns back short of the energy at which its mass is fitted, so that the fitted masses jump from one direction to the next.", "Each band within 0.12 eV of an edge is calculated out to 0.4 Å⁻¹ from it, and interpolated smoothly between the calculated directions. The conductivity mass is from the carriers' mean squared speed in those bands, by Boltzmann's weights. Their kT is set to two fifths of the phonons' energy, so that a parabolic band's current would be carried at that energy.", "For the coupling and the range of masses, a band is taken as a parabola in each direction, which understates α and the polaron's mass where it flattens further out. Where it doesn't reach the phonons' energy, the parabola is fitted where it comes nearest to that, and is rough. In the coupling, a split-off band counts by its Boltzmann factor at 300 K, or is left out if it's over 0.04 eV away and flat in some direction. A polaron's mass is the conductivity mass times the factor that Feynman's whole solution gives for the ellipsoid that best fits its band."]}, "run_times": {"this_property": ["r²SCAN DFPT Γ-point phonons, permittivity and Born charges with their ground state (28 atoms, 32 k-points, further k-points of its own for the field's response): 62 s on 16 vCPUs (AMD EPYC).", "r²SCAN single point with band energies, 4 runs (28 atoms, 32 k-points): from 10 s (bands at 38 k-points) to 39 s (bands at 105 k-points) on 16 vCPUs, summing to 1.7 min.", "Together these used 44 vCPU-minutes."]}}